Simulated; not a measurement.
{"series": "H₂O splitting across the bonds of hydrogenated amorphous silicon carbonitride (SiCN:H) with 39% H", "what_changes": "the bond", "about": "These values are gathered from the members' own records, and the series may have further members that aren't given here. A pair of members is compared in the methods that have both. The methods disagree on it if two put it in opposite orders, each by more than any stated margin, and it's otherwise too close to tell if one is within that margin. Signs are counted likewise. A percentage is null where the mean size is within the margin. Agreement between methods doesn't show that they're right.", "quantities": [{"quantity": "the lowest top over the free gas, in eV", "methods_and_checks": ["Plane-wave PAW DFT in VASP 6.6.1, at Γ, in periodic amorphous cells with no surface, which a learned potential quenched or annealed and DFT relaxed. The learned potential PET-MAD searched the bonds, and r²SCAN+rVV10 repeated a few. The other methods are single points at its structures. A molecule H–Y splits across a bond M–X, to give M–Y and X–H. It reacts, with no second one to help it, and energies have no zero-point term. A top is a path's highest saddle, and its barrier counts from the lowest minimum found before it, inside the film. A lowest value is among the few bonds that DFT repeated, and a typical one is a mean over about three near the potential's median. Energies over the free gas include the strain of making room in a cell of fixed volume, which a surface would spare, and which can outweigh the bonds' own energies in a dense film or for a large molecule. At a metal, Y usually ends among several cations, of which M is only one and needn't be the nearest, so a film's different bonds can give much the same products. In a silicate X may have no second Si, so that the reaction there cuts no bridge between two Si. These reactions missed our thin check against measurements: the lowest energies of reaction were about 1.1 eV (530%) too low, the measured ones lay between our lowest and typical ones, and one of three orders was wrong. In small molecules all four functionals put such tops about 0.2 eV (15%) under CCSD(T)'s, so their agreement doesn't bound the error. A typical value is also unsure by about 0.2 eV (11 to 27%), from the choice of bonds. In films with a metal, a harder search moved values by up to 0.4 eV (about half their size), and a large molecule's typical ones by far more."], "members": [{"member": "Si–C", "r²SCAN+rVV10": 0.51, "r²SCAN": 0.69, "rev-vdW-DF2": 0.63, "PBE0-D3(BJ)": 0.59}, {"member": "Si–CH₃", "r²SCAN+rVV10": 1.33, "r²SCAN": 1.53, "rev-vdW-DF2": 1.3, "PBE0-D3(BJ)": 1.47}, {"member": "Si–H", "r²SCAN+rVV10": 1.09, "r²SCAN": 1.3, "rev-vdW-DF2": 1.08, "PBE0-D3(BJ)": 1.29}, {"member": "Si–N", "r²SCAN+rVV10": 0.35, "r²SCAN": 0.53, "rev-vdW-DF2": 0.42, "PBE0-D3(BJ)": 0.41}], "agreement": {"margin": 0.1, "all methods": {"on_each_member's_sign": {"agree": 4, "disagree": 0}, "on_each_pair's_order": {"agree": 6, "disagree": 0}}, "r²SCAN against r²SCAN+rVV10": {"on_each_member's_sign": {"agree": 4, "disagree": 0}, "on_each_pair's_order": {"agree": 6, "disagree": 0}, "mean_difference": 0.192, "mean_absolute_difference_as_percent_of_the_mean_size": 23.5, "mean_absolute_difference_in_changes_between_members_as_percent_of_their_mean_size": 3.1}, "rev-vdW-DF2 against r²SCAN+rVV10": {"on_each_member's_sign": {"agree": 4, "disagree": 0}, "on_each_pair's_order": {"agree": 6, "disagree": 0}, "mean_difference": 0.0375, "mean_absolute_difference_as_percent_of_the_mean_size": 7.0, "mean_absolute_difference_in_changes_between_members_as_percent_of_their_mean_size": 15.1}, "PBE0-D3(BJ) against r²SCAN+rVV10": {"on_each_member's_sign": {"agree": 4, "disagree": 0}, "on_each_pair's_order": {"agree": 6, "disagree": 0}, "mean_difference": 0.12, "mean_absolute_difference_as_percent_of_the_mean_size": 14.6, "mean_absolute_difference_in_changes_between_members_as_percent_of_their_mean_size": 13.6}}}, {"quantity": "the barrier at the bond with the lowest top, in eV", "methods_and_checks": ["Plane-wave PAW DFT in VASP 6.6.1, at Γ, in periodic amorphous cells with no surface, which a learned potential quenched or annealed and DFT relaxed. The learned potential PET-MAD searched the bonds, and r²SCAN+rVV10 repeated a few. The other methods are single points at its structures. A molecule H–Y splits across a bond M–X, to give M–Y and X–H. It reacts, with no second one to help it, and energies have no zero-point term. A top is a path's highest saddle, and its barrier counts from the lowest minimum found before it, inside the film. A lowest value is among the few bonds that DFT repeated, and a typical one is a mean over about three near the potential's median. Energies over the free gas include the strain of making room in a cell of fixed volume, which a surface would spare, and which can outweigh the bonds' own energies in a dense film or for a large molecule. At a metal, Y usually ends among several cations, of which M is only one and needn't be the nearest, so a film's different bonds can give much the same products. In a silicate X may have no second Si, so that the reaction there cuts no bridge between two Si. These reactions missed our thin check against measurements: the lowest energies of reaction were about 1.1 eV (530%) too low, the measured ones lay between our lowest and typical ones, and one of three orders was wrong. In small molecules all four functionals put such tops about 0.2 eV (15%) under CCSD(T)'s, so their agreement doesn't bound the error. A typical value is also unsure by about 0.2 eV (11 to 27%), from the choice of bonds. In films with a metal, a harder search moved values by up to 0.4 eV (about half their size), and a large molecule's typical ones by far more."], "members": [{"member": "Si–C", "r²SCAN+rVV10": 0.93, "r²SCAN": 0.96, "rev-vdW-DF2": 1.02, "PBE0-D3(BJ)": 0.98}, {"member": "Si–CH₃", "r²SCAN+rVV10": 1.91, "r²SCAN": 1.93, "rev-vdW-DF2": 1.82, "PBE0-D3(BJ)": 2.0}, {"member": "Si–H", "r²SCAN+rVV10": 1.51, "r²SCAN": 1.56, "rev-vdW-DF2": 1.48, "PBE0-D3(BJ)": 1.67}, {"member": "Si–N", "r²SCAN+rVV10": 0.79, "r²SCAN": 0.82, "rev-vdW-DF2": 0.83, "PBE0-D3(BJ)": 0.82}], "agreement": {"margin": 0.1, "all methods": {"on_each_member's_sign": {"agree": 4, "disagree": 0}, "on_each_pair's_order": {"agree": 6, "disagree": 0}}, "r²SCAN against r²SCAN+rVV10": {"on_each_member's_sign": {"agree": 4, "disagree": 0}, "on_each_pair's_order": {"agree": 6, "disagree": 0}, "mean_difference": 0.0325, "mean_absolute_difference_as_percent_of_the_mean_size": 2.5, "mean_absolute_difference_in_changes_between_members_as_percent_of_their_mean_size": 2.3}, "rev-vdW-DF2 against r²SCAN+rVV10": {"on_each_member's_sign": {"agree": 4, "disagree": 0}, "on_each_pair's_order": {"agree": 6, "disagree": 0}, "mean_difference": 0.0025, "mean_absolute_difference_as_percent_of_the_mean_size": 4.9, "mean_absolute_difference_in_changes_between_members_as_percent_of_their_mean_size": 15.5}, "PBE0-D3(BJ) against r²SCAN+rVV10": {"on_each_member's_sign": {"agree": 4, "disagree": 0}, "on_each_pair's_order": {"agree": 6, "disagree": 0}, "mean_difference": 0.0825, "mean_absolute_difference_as_percent_of_the_mean_size": 6.4, "mean_absolute_difference_in_changes_between_members_as_percent_of_their_mean_size": 10.9}}}, {"quantity": "the lowest energy of reaction, in eV", "methods_and_checks": ["Plane-wave PAW DFT in VASP 6.6.1, at Γ, in periodic amorphous cells with no surface, which a learned potential quenched or annealed and DFT relaxed. The learned potential PET-MAD searched the bonds, and r²SCAN+rVV10 repeated a few. The other methods are single points at its structures. A molecule H–Y splits across a bond M–X, to give M–Y and X–H. It reacts, with no second one to help it, and energies have no zero-point term. A top is a path's highest saddle, and its barrier counts from the lowest minimum found before it, inside the film. A lowest value is among the few bonds that DFT repeated, and a typical one is a mean over about three near the potential's median. Energies over the free gas include the strain of making room in a cell of fixed volume, which a surface would spare, and which can outweigh the bonds' own energies in a dense film or for a large molecule. At a metal, Y usually ends among several cations, of which M is only one and needn't be the nearest, so a film's different bonds can give much the same products. In a silicate X may have no second Si, so that the reaction there cuts no bridge between two Si. These reactions missed our thin check against measurements: the lowest energies of reaction were about 1.1 eV (530%) too low, the measured ones lay between our lowest and typical ones, and one of three orders was wrong. In small molecules all four functionals put such tops about 0.2 eV (15%) under CCSD(T)'s, so their agreement doesn't bound the error. A typical value is also unsure by about 0.2 eV (11 to 27%), from the choice of bonds. In films with a metal, a harder search moved values by up to 0.4 eV (about half their size), and a large molecule's typical ones by far more."], "members": [{"member": "Si–C", "r²SCAN+rVV10": -2.16, "r²SCAN": -2.01, "rev-vdW-DF2": -1.97, "PBE0-D3(BJ)": -2.03}, {"member": "Si–CH₃", "r²SCAN+rVV10": -1.75, "r²SCAN": -1.85, "rev-vdW-DF2": -1.67, "PBE0-D3(BJ)": -1.56}, {"member": "Si–H", "r²SCAN+rVV10": -1.28, "r²SCAN": -1.19, "rev-vdW-DF2": -1.19, "PBE0-D3(BJ)": -1.13}, {"member": "Si–N", "r²SCAN+rVV10": -1.74, "r²SCAN": -1.59, "rev-vdW-DF2": -1.43, "PBE0-D3(BJ)": -1.64}], "agreement": {"margin": 0.1, "all methods": {"on_each_member's_sign": {"agree": 4, "disagree": 0}, "on_each_pair's_order": {"agree": 5, "disagree": 0, "too_close_to_tell": 1}}, "r²SCAN against r²SCAN+rVV10": {"on_each_member's_sign": {"agree": 4, "disagree": 0}, "on_each_pair's_order": {"agree": 5, "disagree": 0, "too_close_to_tell": 1}, "mean_difference": 0.0725, "mean_absolute_difference_as_percent_of_the_mean_size": 7.1, "mean_absolute_difference_in_changes_between_members_as_percent_of_their_mean_size": 30.6}, "rev-vdW-DF2 against r²SCAN+rVV10": {"on_each_member's_sign": {"agree": 4, "disagree": 0}, "on_each_pair's_order": {"agree": 5, "disagree": 0, "too_close_to_tell": 1}, "mean_difference": 0.168, "mean_absolute_difference_as_percent_of_the_mean_size": 9.7, "mean_absolute_difference_in_changes_between_members_as_percent_of_their_mean_size": 29.8}, "PBE0-D3(BJ) against r²SCAN+rVV10": {"on_each_member's_sign": {"agree": 4, "disagree": 0}, "on_each_pair's_order": {"agree": 5, "disagree": 0, "too_close_to_tell": 1}, "mean_difference": 0.143, "mean_absolute_difference_as_percent_of_the_mean_size": 8.2, "mean_absolute_difference_in_changes_between_members_as_percent_of_their_mean_size": 10.9}}}, {"quantity": "a typical top over the free gas, in eV", "methods_and_checks": ["Plane-wave PAW DFT in VASP 6.6.1, at Γ, in periodic amorphous cells with no surface, which a learned potential quenched or annealed and DFT relaxed. The learned potential PET-MAD searched the bonds, and r²SCAN+rVV10 repeated a few. The other methods are single points at its structures. A molecule H–Y splits across a bond M–X, to give M–Y and X–H. It reacts, with no second one to help it, and energies have no zero-point term. A top is a path's highest saddle, and its barrier counts from the lowest minimum found before it, inside the film. A lowest value is among the few bonds that DFT repeated, and a typical one is a mean over about three near the potential's median. Energies over the free gas include the strain of making room in a cell of fixed volume, which a surface would spare, and which can outweigh the bonds' own energies in a dense film or for a large molecule. At a metal, Y usually ends among several cations, of which M is only one and needn't be the nearest, so a film's different bonds can give much the same products. In a silicate X may have no second Si, so that the reaction there cuts no bridge between two Si. These reactions missed our thin check against measurements: the lowest energies of reaction were about 1.1 eV (530%) too low, the measured ones lay between our lowest and typical ones, and one of three orders was wrong. In small molecules all four functionals put such tops about 0.2 eV (15%) under CCSD(T)'s, so their agreement doesn't bound the error. A typical value is also unsure by about 0.2 eV (11 to 27%), from the choice of bonds. In films with a metal, a harder search moved values by up to 0.4 eV (about half their size), and a large molecule's typical ones by far more."], "members": [{"member": "Si–C", "note": "It's over 3 bonds.", "r²SCAN+rVV10": 2.27, "r²SCAN": 2.49, "rev-vdW-DF2": 2.28, "PBE0-D3(BJ)": 2.39}, {"member": "Si–CH₃", "note": "It's over 3 bonds.", "r²SCAN+rVV10": 1.78, "r²SCAN": 1.98, "rev-vdW-DF2": 1.75, "PBE0-D3(BJ)": 1.92}, {"member": "Si–H", "note": "It's over 3 bonds.", "r²SCAN+rVV10": 1.44, "r²SCAN": 1.63, "rev-vdW-DF2": 1.46, "PBE0-D3(BJ)": 1.55}, {"member": "Si–N", "note": "It's over 3 bonds. M and X stay bonded at 1 of them.", "r²SCAN+rVV10": 1.57, "r²SCAN": 1.78, "rev-vdW-DF2": 1.57, "PBE0-D3(BJ)": 1.65}], "agreement": {"margin": 0.1, "all methods": {"on_each_member's_sign": {"agree": 4, "disagree": 0}, "on_each_pair's_order": {"agree": 5, "disagree": 0, "too_close_to_tell": 1}}, "r²SCAN against r²SCAN+rVV10": {"on_each_member's_sign": {"agree": 4, "disagree": 0}, "on_each_pair's_order": {"agree": 6, "disagree": 0}, "mean_difference": 0.205, "mean_absolute_difference_as_percent_of_the_mean_size": 11.6, "mean_absolute_difference_in_changes_between_members_as_percent_of_their_mean_size": 3.7}, "rev-vdW-DF2 against r²SCAN+rVV10": {"on_each_member's_sign": {"agree": 4, "disagree": 0}, "on_each_pair's_order": {"agree": 6, "disagree": 0}, "mean_difference": 0.0, "mean_absolute_difference_as_percent_of_the_mean_size": 0.8, "mean_absolute_difference_in_changes_between_members_as_percent_of_their_mean_size": 5.9}, "PBE0-D3(BJ) against r²SCAN+rVV10": {"on_each_member's_sign": {"agree": 4, "disagree": 0}, "on_each_pair's_order": {"agree": 5, "disagree": 0, "too_close_to_tell": 1}, "mean_difference": 0.112, "mean_absolute_difference_as_percent_of_the_mean_size": 6.4, "mean_absolute_difference_in_changes_between_members_as_percent_of_their_mean_size": 7.0}}}, {"quantity": "a typical barrier, in eV", "methods_and_checks": ["Plane-wave PAW DFT in VASP 6.6.1, at Γ, in periodic amorphous cells with no surface, which a learned potential quenched or annealed and DFT relaxed. The learned potential PET-MAD searched the bonds, and r²SCAN+rVV10 repeated a few. The other methods are single points at its structures. A molecule H–Y splits across a bond M–X, to give M–Y and X–H. It reacts, with no second one to help it, and energies have no zero-point term. A top is a path's highest saddle, and its barrier counts from the lowest minimum found before it, inside the film. A lowest value is among the few bonds that DFT repeated, and a typical one is a mean over about three near the potential's median. Energies over the free gas include the strain of making room in a cell of fixed volume, which a surface would spare, and which can outweigh the bonds' own energies in a dense film or for a large molecule. At a metal, Y usually ends among several cations, of which M is only one and needn't be the nearest, so a film's different bonds can give much the same products. In a silicate X may have no second Si, so that the reaction there cuts no bridge between two Si. These reactions missed our thin check against measurements: the lowest energies of reaction were about 1.1 eV (530%) too low, the measured ones lay between our lowest and typical ones, and one of three orders was wrong. In small molecules all four functionals put such tops about 0.2 eV (15%) under CCSD(T)'s, so their agreement doesn't bound the error. A typical value is also unsure by about 0.2 eV (11 to 27%), from the choice of bonds. In films with a metal, a harder search moved values by up to 0.4 eV (about half their size), and a large molecule's typical ones by far more."], "members": [{"member": "Si–C", "note": "It's over 3 bonds.", "r²SCAN+rVV10": 2.65, "r²SCAN": 2.67, "rev-vdW-DF2": 2.59, "PBE0-D3(BJ)": 2.72}, {"member": "Si–CH₃", "note": "It's over 3 bonds.", "r²SCAN+rVV10": 2.36, "r²SCAN": 2.37, "rev-vdW-DF2": 2.26, "PBE0-D3(BJ)": 2.45}, {"member": "Si–H", "note": "It's over 3 bonds.", "r²SCAN+rVV10": 1.94, "r²SCAN": 1.95, "rev-vdW-DF2": 1.88, "PBE0-D3(BJ)": 2.01}, {"member": "Si–N", "note": "It's over 3 bonds. M and X stay bonded at 1 of them.", "r²SCAN+rVV10": 2.01, "r²SCAN": 2.05, "rev-vdW-DF2": 1.95, "PBE0-D3(BJ)": 2.04}], "agreement": {"margin": 0.1, "all methods": {"on_each_member's_sign": {"agree": 4, "disagree": 0}, "on_each_pair's_order": {"agree": 5, "disagree": 0, "too_close_to_tell": 1}}, "r²SCAN against r²SCAN+rVV10": {"on_each_member's_sign": {"agree": 4, "disagree": 0}, "on_each_pair's_order": {"agree": 5, "disagree": 0, "too_close_to_tell": 1}, "mean_difference": 0.02, "mean_absolute_difference_as_percent_of_the_mean_size": 0.9, "mean_absolute_difference_in_changes_between_members_as_percent_of_their_mean_size": 4.0}, "rev-vdW-DF2 against r²SCAN+rVV10": {"on_each_member's_sign": {"agree": 4, "disagree": 0}, "on_each_pair's_order": {"agree": 5, "disagree": 0, "too_close_to_tell": 1}, "mean_difference": -0.07, "mean_absolute_difference_as_percent_of_the_mean_size": 3.1, "mean_absolute_difference_in_changes_between_members_as_percent_of_their_mean_size": 4.8}, "PBE0-D3(BJ) against r²SCAN+rVV10": {"on_each_member's_sign": {"agree": 4, "disagree": 0}, "on_each_pair's_order": {"agree": 5, "disagree": 0, "too_close_to_tell": 1}, "mean_difference": 0.065, "mean_absolute_difference_as_percent_of_the_mean_size": 2.9, "mean_absolute_difference_in_changes_between_members_as_percent_of_their_mean_size": 7.3}}}, {"quantity": "a typical energy of reaction, in eV", "methods_and_checks": ["Plane-wave PAW DFT in VASP 6.6.1, at Γ, in periodic amorphous cells with no surface, which a learned potential quenched or annealed and DFT relaxed. The learned potential PET-MAD searched the bonds, and r²SCAN+rVV10 repeated a few. The other methods are single points at its structures. A molecule H–Y splits across a bond M–X, to give M–Y and X–H. It reacts, with no second one to help it, and energies have no zero-point term. A top is a path's highest saddle, and its barrier counts from the lowest minimum found before it, inside the film. A lowest value is among the few bonds that DFT repeated, and a typical one is a mean over about three near the potential's median. Energies over the free gas include the strain of making room in a cell of fixed volume, which a surface would spare, and which can outweigh the bonds' own energies in a dense film or for a large molecule. At a metal, Y usually ends among several cations, of which M is only one and needn't be the nearest, so a film's different bonds can give much the same products. In a silicate X may have no second Si, so that the reaction there cuts no bridge between two Si. These reactions missed our thin check against measurements: the lowest energies of reaction were about 1.1 eV (530%) too low, the measured ones lay between our lowest and typical ones, and one of three orders was wrong. In small molecules all four functionals put such tops about 0.2 eV (15%) under CCSD(T)'s, so their agreement doesn't bound the error. A typical value is also unsure by about 0.2 eV (11 to 27%), from the choice of bonds. In films with a metal, a harder search moved values by up to 0.4 eV (about half their size), and a large molecule's typical ones by far more."], "members": [{"member": "Si–C", "note": "It's over 3 bonds.", "r²SCAN+rVV10": 0.53, "r²SCAN": 0.73, "rev-vdW-DF2": 0.63, "PBE0-D3(BJ)": 0.6}, {"member": "Si–CH₃", "note": "It's over 3 bonds.", "r²SCAN+rVV10": -1.22, "r²SCAN": -1.31, "rev-vdW-DF2": -1.12, "PBE0-D3(BJ)": -1.09}, {"member": "Si–H", "note": "It's over 3 bonds.", "r²SCAN+rVV10": -1.06, "r²SCAN": -0.96, "rev-vdW-DF2": -0.95, "PBE0-D3(BJ)": -0.89}, {"member": "Si–N", "note": "It's over 3 bonds. M and X stay bonded at 1 of them.", "r²SCAN+rVV10": 0.56, "r²SCAN": 0.75, "rev-vdW-DF2": 0.62, "PBE0-D3(BJ)": 0.66}], "agreement": {"margin": 0.1, "all methods": {"on_each_member's_sign": {"agree": 4, "disagree": 0}, "on_each_pair's_order": {"agree": 5, "disagree": 0, "too_close_to_tell": 1}}, "r²SCAN against r²SCAN+rVV10": {"on_each_member's_sign": {"agree": 4, "disagree": 0}, "on_each_pair's_order": {"agree": 5, "disagree": 0, "too_close_to_tell": 1}, "mean_difference": 0.1, "mean_absolute_difference_as_percent_of_the_mean_size": 17.2, "mean_absolute_difference_in_changes_between_members_as_percent_of_their_mean_size": 13.9}, "rev-vdW-DF2 against r²SCAN+rVV10": {"on_each_member's_sign": {"agree": 4, "disagree": 0}, "on_each_pair's_order": {"agree": 5, "disagree": 0, "too_close_to_tell": 1}, "mean_difference": 0.0925, "mean_absolute_difference_as_percent_of_the_mean_size": 11.0, "mean_absolute_difference_in_changes_between_members_as_percent_of_their_mean_size": 2.2}, "PBE0-D3(BJ) against r²SCAN+rVV10": {"on_each_member's_sign": {"agree": 4, "disagree": 0}, "on_each_pair's_order": {"agree": 5, "disagree": 0, "too_close_to_tell": 1}, "mean_difference": 0.117, "mean_absolute_difference_as_percent_of_the_mean_size": 13.9, "mean_absolute_difference_in_changes_between_members_as_percent_of_their_mean_size": 4.8}}}]}